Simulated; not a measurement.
{"formula": "Sc3RhPdPtGa3", "space_group": "P-6", "property": "optical response and colour of a metal", "method": {"name": "r²SCAN", "program": "dft", "known_error": "In our tests on 21 metals, its reflectance near 633 nm missed the measured one by 4 percentage points in the median, but by 19 to 28 in copper, TiN and AuAl₂, and in an earlier test by 38 in VN."}, "notes": ["The spectrum is that of independent particles, without local fields or spin–orbit coupling. The free electrons' damping isn't calculated, but taken as 0.1 eV. The transitions between bands are smeared by 0.1 eV, and their lifetimes, which would smooth peaks and dips, are left out.", "A reflectance is a flat surface's at normal incidence, and the colour is that of its mirror reflection in daylight. They and ε are means over polarisations. The film is free-standing and has that mean ε, and the sunlight is AM1.5G. The sphere is far smaller than the wavelength, and a value for a range is a mean over photon energy. The dip is the lowest clear local minimum from 390 to 750 nm, and its place is only rough.", "The lowest plasmon is taken as the first energy at which ε₁ rises through zero with an ε₂ under 2, or under 5 if that zero is sharp. The strongest peak of energy loss can lie far higher. Over 8 eV ε₁ often grazes zero, so the plasmon can be many eV wide, and another zero could have counted. Its energy hasn't been tested against measurement."], "structure": {"cell": {"a": 7.286, "c": 3.319}, "sites": [["Sc", "3j", 0.3921, 0.0036, 0], ["Rh", "1a", 0, 0, 0], ["Pd", "1d", "1/3", "2/3", 0.5], ["Pt", "1f", "2/3", "1/3", 0.5], ["Ga", "3k", 0.0025, 0.7278, 0.5]], "relaxed_in": "r²SCAN", "starting_structure": "a calculated one from the Open Quantum Materials Database"}, "values": {"unscreened_plasma_energy_of_free_electrons_eV": 3.09, "polarisation_of_plasmon_and_onset": "none, as they are those of the mean ε", "lowest_plasmon_eV": 14.3, "interband_onset_eV": null, "reflectance_percent": {"450 nm": 44, "550 nm": 52, "633 nm": 50, "650 nm": 50}, "permittivity_at_633_nm": {"ε1": 5.0, "ε2": 19}, "dip_in_reflectance": {"wavelength_nm": 460, "reflectance_percent": 44}, "interband_ε2": {"0.5 eV": 52, "0.75 eV": 45, "1 eV": 26, "1.25 eV": 27, "1.5 eV": 20, "2 eV": 19, "3 eV": 15, "5 eV": 8.4}, "colour_CIELAB": {"L*": 77, "a*": -4, "b*": 6, "C*": 7}, "sunlight_absorbed_by_an_opaque_piece_percent": 46, "daylight_through_a_10_nm_film_percent": 23, "width_of_hyperbolic_range_eV": 0.0, "absorption_of_a_small_sphere_in_water_um2_per_um3": {"400 to 700 nm": 14, "700 to 1350 nm": 6.0}, "mean_interband_ε2_from_800_to_2500_nm": 33}, "ground_state": {"method": "r²SCAN", "program": "dft", "energy_above_hull_meV_per_atom": 10, "magnetic_order": "none"}, "notes_on_the_results": {"notes": ["The free electrons' plasma energy is 3.09 eV (3.0 across c and 3.2 along c). The mean ε₁ first rises through zero at 0.98 eV, but with an ε₂ of 27 that is too damped to count as a plasmon. The lowest zero that is sharp, or has little loss, is the plasmon at 14.30 eV.", "The mean ε₂ of the transitions between bands is already over 1 at 0.3 eV, the lowest energy that is looked at, so no onset is given. A clear window, in which it stays under 1 just above the plasmon, is looked for only where the plasmon lies under 5 eV.", "At 633 nm, depending on the polarisation, it reflects 49% across c and 53% along c, a contrast of 4 points.", "The absorption of a small sphere of it in water has no strong, clear peak between 0.5 and 5 eV, but rises to 62 μm² per μm³ by 5 eV. The sphere's plasmon needs ε₁ near −3.5 and a small ε₂.", "From 0.59 eV to 1.40 eV, ε₁ is negative for one polarisation and positive for another, and that is the widest of several such stretches. But to count as hyperbolic it has to be larger in size than ε₂ in both, and no such range is 0.05 eV wide. Within that stretch it comes nearest at 0.95 eV, where ε is −13 + 26i across c and 17 + 33i along c."]}, "run_times": {"this_property": ["r²SCAN single point with independent-particle optics (9 atoms, 468 k-points, 140 bands, k·p interpolation between the k-points): 1.8 min on 4 vCPUs (AMD EPYC)."]}}